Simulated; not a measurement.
{"series": "Responses to fields and strains: Al0.75Sc0.25N with n anion vacancies and n cation vacancies, in a cell of 48 formula units, stress-free", "what_changes": "the number n", "about": "These values are gathered from the members' own records, and the series may have further members that aren't given here. A pair of members is compared in the methods that have both. The methods disagree on it if two put it in opposite orders, each by more than any stated margin, and it's otherwise too close to tell if one is within that margin. Signs are counted likewise. A percentage is null where the mean size is within the margin. Agreement between methods doesn't show that they're right.", "quantities": [{"quantity": "the wurtzite phase's static permittivity along c", "methods_and_checks": ["DFT, for one domain at 0 K, from structures that the learned potential PET-MAD proposed. Each functional has its own relaxations. Against measurements, the static permittivity of stress-free cells in r²SCAN+rVV10 had errors of −35 to +15% (9 values) in AlN and its alloys."], "members": [{"member": "n = 0 (Al36Sc12N48)", "r²SCAN+rVV10": 11.97, "r²SCAN": 11.98, "PBEsol": 12.8, "LDA": 12.58, "HSE06": 11.86}, {"member": "n = 1 (Al35Sc12N47)", "r²SCAN+rVV10": 13.13, "r²SCAN": 13.12, "PBEsol": 14.07, "LDA": 13.86, "HSE06": 12.89}, {"member": "n = 2 (Al34Sc12N46)", "r²SCAN+rVV10": 14.88, "r²SCAN": 14.69, "PBEsol": 15.47, "LDA": 15.45, "HSE06": 14.39}], "agreement": {"margin": 0.05, "all methods": {"on_each_member's_sign": {"agree": 3, "disagree": 0}, "on_each_pair's_order": {"agree": 3, "disagree": 0}}, "r²SCAN against r²SCAN+rVV10": {"on_each_member's_sign": {"agree": 3, "disagree": 0}, "on_each_pair's_order": {"agree": 3, "disagree": 0}, "mean_difference": -0.0633, "mean_absolute_difference_as_percent_of_the_mean_size": 0.5, "mean_absolute_difference_in_changes_between_members_as_percent_of_their_mean_size": 6.9}, "PBEsol against r²SCAN+rVV10": {"on_each_member's_sign": {"agree": 3, "disagree": 0}, "on_each_pair's_order": {"agree": 3, "disagree": 0}, "mean_difference": 0.787, "mean_absolute_difference_as_percent_of_the_mean_size": 5.9, "mean_absolute_difference_in_changes_between_members_as_percent_of_their_mean_size": 12.0}, "LDA against r²SCAN+rVV10": {"on_each_member's_sign": {"agree": 3, "disagree": 0}, "on_each_pair's_order": {"agree": 3, "disagree": 0}, "mean_difference": 0.637, "mean_absolute_difference_as_percent_of_the_mean_size": 4.8, "mean_absolute_difference_in_changes_between_members_as_percent_of_their_mean_size": 5.5}, "HSE06 against r²SCAN+rVV10": {"on_each_member's_sign": {"agree": 3, "disagree": 0}, "on_each_pair's_order": {"agree": 3, "disagree": 0}, "mean_difference": -0.28, "mean_absolute_difference_as_percent_of_the_mean_size": 2.1, "mean_absolute_difference_in_changes_between_members_as_percent_of_their_mean_size": 13.1}}}, {"quantity": "the wurtzite phase's e33, in C/m²", "methods_and_checks": ["DFT, for one domain at 0 K, from structures that the learned potential PET-MAD proposed. Each functional has its own relaxations. Against measurements, the constants e of stress-free cells in r²SCAN+rVV10 had errors of −13 to +24% (14 values) in AlN and its alloys."], "members": [{"member": "n = 0 (Al36Sc12N48)", "r²SCAN+rVV10": 2.25, "r²SCAN": 2.17, "PBEsol": 2.36, "LDA": 2.49, "HSE06": 2.27}, {"member": "n = 1 (Al35Sc12N47)", "r²SCAN+rVV10": 2.47, "r²SCAN": 2.4, "PBEsol": 2.62, "LDA": 2.75, "HSE06": 2.49}, {"member": "n = 2 (Al34Sc12N46)", "r²SCAN+rVV10": 2.82, "r²SCAN": 2.76, "PBEsol": 2.93, "LDA": 3.02, "HSE06": 2.84}], "agreement": {"margin": 0.015, "all methods": {"on_each_member's_sign": {"agree": 3, "disagree": 0}, "on_each_pair's_order": {"agree": 3, "disagree": 0}}, "r²SCAN against r²SCAN+rVV10": {"on_each_member's_sign": {"agree": 3, "disagree": 0}, "on_each_pair's_order": {"agree": 3, "disagree": 0}, "mean_difference": -0.07, "mean_absolute_difference_as_percent_of_the_mean_size": 2.8, "mean_absolute_difference_in_changes_between_members_as_percent_of_their_mean_size": 3.5}, "PBEsol against r²SCAN+rVV10": {"on_each_member's_sign": {"agree": 3, "disagree": 0}, "on_each_pair's_order": {"agree": 3, "disagree": 0}, "mean_difference": 0.123, "mean_absolute_difference_as_percent_of_the_mean_size": 4.9, "mean_absolute_difference_in_changes_between_members_as_percent_of_their_mean_size": 7.0}, "LDA against r²SCAN+rVV10": {"on_each_member's_sign": {"agree": 3, "disagree": 0}, "on_each_pair's_order": {"agree": 3, "disagree": 0}, "mean_difference": 0.24, "mean_absolute_difference_as_percent_of_the_mean_size": 9.5, "mean_absolute_difference_in_changes_between_members_as_percent_of_their_mean_size": 14.0}, "HSE06 against r²SCAN+rVV10": {"on_each_member's_sign": {"agree": 3, "disagree": 0}, "on_each_pair's_order": {"agree": 3, "disagree": 0}, "mean_difference": 0.02, "mean_absolute_difference_as_percent_of_the_mean_size": 0.8, "mean_absolute_difference_in_changes_between_members_as_percent_of_their_mean_size": 0.0}}}, {"quantity": "the wurtzite phase's d33 with its plane clamped, in pm/V", "methods_and_checks": ["DFT, for one domain at 0 K, from structures that the learned potential PET-MAD proposed. Each functional has its own relaxations. Against measurements, the constants d of stress-free cells in r²SCAN+rVV10 had errors of −22 to +28% (9 values) in AlN and its alloys."], "members": [{"member": "n = 0 (Al36Sc12N48)", "r²SCAN+rVV10": 9.06, "r²SCAN": 8.66, "PBEsol": 10.55, "LDA": 10.84, "HSE06": 9.2}, {"member": "n = 1 (Al35Sc12N47)", "r²SCAN+rVV10": 11.8, "r²SCAN": 11.34, "PBEsol": 14.22, "LDA": 14.62, "HSE06": 12.04}, {"member": "n = 2 (Al34Sc12N46)", "r²SCAN+rVV10": 16.1, "r²SCAN": 15.82, "PBEsol": 19.21, "LDA": 18.86, "HSE06": 16.64}], "agreement": {"margin": 0.05, "all methods": {"on_each_member's_sign": {"agree": 3, "disagree": 0}, "on_each_pair's_order": {"agree": 3, "disagree": 0}}, "r²SCAN against r²SCAN+rVV10": {"on_each_member's_sign": {"agree": 3, "disagree": 0}, "on_each_pair's_order": {"agree": 3, "disagree": 0}, "mean_difference": -0.38, "mean_absolute_difference_as_percent_of_the_mean_size": 3.1, "mean_absolute_difference_in_changes_between_members_as_percent_of_their_mean_size": 2.6}, "PBEsol against r²SCAN+rVV10": {"on_each_member's_sign": {"agree": 3, "disagree": 0}, "on_each_pair's_order": {"agree": 3, "disagree": 0}, "mean_difference": 2.34, "mean_absolute_difference_as_percent_of_the_mean_size": 19.0, "mean_absolute_difference_in_changes_between_members_as_percent_of_their_mean_size": 23.0}, "LDA against r²SCAN+rVV10": {"on_each_member's_sign": {"agree": 3, "disagree": 0}, "on_each_pair's_order": {"agree": 3, "disagree": 0}, "mean_difference": 2.45, "mean_absolute_difference_as_percent_of_the_mean_size": 19.9, "mean_absolute_difference_in_changes_between_members_as_percent_of_their_mean_size": 14.8}, "HSE06 against r²SCAN+rVV10": {"on_each_member's_sign": {"agree": 3, "disagree": 0}, "on_each_pair's_order": {"agree": 3, "disagree": 0}, "mean_difference": 0.307, "mean_absolute_difference_as_percent_of_the_mean_size": 2.5, "mean_absolute_difference_in_changes_between_members_as_percent_of_their_mean_size": 5.7}}}, {"quantity": "the wurtzite phase's thickness coupling kt², in %", "methods_and_checks": ["DFT, for one domain at 0 K, from structures that the learned potential PET-MAD proposed. Each functional has its own relaxations. Against measurements, the coupling of stress-free cells in r²SCAN+rVV10 had errors of −4 to +94% (7 values) in AlN and its alloys."], "members": [{"member": "n = 0 (Al36Sc12N48)", "r²SCAN+rVV10": 16.1, "r²SCAN": 15.0, "PBEsol": 18.0, "LDA": 19.5, "HSE06": 16.6}, {"member": "n = 1 (Al35Sc12N47)", "r²SCAN+rVV10": 20.0, "r²SCAN": 19.0, "PBEsol": 23.0, "LDA": 24.7, "HSE06": 20.8}, {"member": "n = 2 (Al34Sc12N46)", "r²SCAN+rVV10": 25.6, "r²SCAN": 25.1, "PBEsol": 29.1, "LDA": 29.4, "HSE06": 27.0}], "agreement": {"margin": 0.15, "all methods": {"on_each_member's_sign": {"agree": 3, "disagree": 0}, "on_each_pair's_order": {"agree": 3, "disagree": 0}}, "r²SCAN against r²SCAN+rVV10": {"on_each_member's_sign": {"agree": 3, "disagree": 0}, "on_each_pair's_order": {"agree": 3, "disagree": 0}, "mean_difference": -0.867, "mean_absolute_difference_as_percent_of_the_mean_size": 4.2, "mean_absolute_difference_in_changes_between_members_as_percent_of_their_mean_size": 6.3}, "PBEsol against r²SCAN+rVV10": {"on_each_member's_sign": {"agree": 3, "disagree": 0}, "on_each_pair's_order": {"agree": 3, "disagree": 0}, "mean_difference": 2.8, "mean_absolute_difference_as_percent_of_the_mean_size": 13.6, "mean_absolute_difference_in_changes_between_members_as_percent_of_their_mean_size": 16.8}, "LDA against r²SCAN+rVV10": {"on_each_member's_sign": {"agree": 3, "disagree": 0}, "on_each_pair's_order": {"agree": 3, "disagree": 0}, "mean_difference": 3.97, "mean_absolute_difference_as_percent_of_the_mean_size": 19.3, "mean_absolute_difference_in_changes_between_members_as_percent_of_their_mean_size": 13.7}, "HSE06 against r²SCAN+rVV10": {"on_each_member's_sign": {"agree": 3, "disagree": 0}, "on_each_pair's_order": {"agree": 3, "disagree": 0}, "mean_difference": 0.9, "mean_absolute_difference_as_percent_of_the_mean_size": 4.4, "mean_absolute_difference_in_changes_between_members_as_percent_of_their_mean_size": 9.5}}}, {"quantity": "the wurtzite phase's C33, in GPa", "methods_and_checks": ["DFT, for one domain at 0 K, from structures that the learned potential PET-MAD proposed. Each functional has its own relaxations. Against measurements, the stiffness of stress-free cells in r²SCAN+rVV10 had errors of −16 to +14% (19 values) in AlN and its alloys."], "members": [{"member": "n = 0 (Al36Sc12N48)", "r²SCAN+rVV10": 248.0, "r²SCAN": 251.0, "PBEsol": 224.0, "LDA": 230.0, "HSE06": 246.0}, {"member": "n = 1 (Al35Sc12N47)", "r²SCAN+rVV10": 209.0, "r²SCAN": 211.0, "PBEsol": 184.0, "LDA": 188.0, "HSE06": 207.0}, {"member": "n = 2 (Al34Sc12N46)", "r²SCAN+rVV10": 175.0, "r²SCAN": 174.0, "PBEsol": 152.0, "LDA": 160.0, "HSE06": 170.0}], "agreement": {"margin": 1.5, "all methods": {"on_each_member's_sign": {"agree": 3, "disagree": 0}, "on_each_pair's_order": {"agree": 3, "disagree": 0}}, "r²SCAN against r²SCAN+rVV10": {"on_each_member's_sign": {"agree": 3, "disagree": 0}, "on_each_pair's_order": {"agree": 3, "disagree": 0}, "mean_difference": 1.33, "mean_absolute_difference_as_percent_of_the_mean_size": 0.9, "mean_absolute_difference_in_changes_between_members_as_percent_of_their_mean_size": 5.5}, "PBEsol against r²SCAN+rVV10": {"on_each_member's_sign": {"agree": 3, "disagree": 0}, "on_each_pair's_order": {"agree": 3, "disagree": 0}, "mean_difference": -24.0, "mean_absolute_difference_as_percent_of_the_mean_size": 11.4, "mean_absolute_difference_in_changes_between_members_as_percent_of_their_mean_size": 2.7}, "LDA against r²SCAN+rVV10": {"on_each_member's_sign": {"agree": 3, "disagree": 0}, "on_each_pair's_order": {"agree": 3, "disagree": 0}, "mean_difference": -18.0, "mean_absolute_difference_as_percent_of_the_mean_size": 8.5, "mean_absolute_difference_in_changes_between_members_as_percent_of_their_mean_size": 8.2}, "HSE06 against r²SCAN+rVV10": {"on_each_member's_sign": {"agree": 3, "disagree": 0}, "on_each_pair's_order": {"agree": 3, "disagree": 0}, "mean_difference": -3.0, "mean_absolute_difference_as_percent_of_the_mean_size": 1.4, "mean_absolute_difference_in_changes_between_members_as_percent_of_their_mean_size": 4.1}}}]}